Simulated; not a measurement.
{"formula": "BaB12H12", "space_group": "P31c", "property": "vacancy", "of": {"defect": "Ba vacancy", "charge": 0}, "method": {"name": "r²SCAN supercell, relaxed in a fixed cell", "program": "dft", "known_error": "In 25 pure metals the vacancy's energy was 0.3 eV from the measured one on average and up to 1.1 eV off, and five vacancies other than O's in compounds with a gap were 0.2 to 1.1 eV too low; no alloy or metallic compound was checked, and of magnetic compounds only two oxides, whose O vacancies were 0.3 and 0.9 eV too high."}, "notes": ["Only the neutral defect was calculated, though in a crystal with a gap a charged one may cost less.", "The remaining notes are on the crystal's structure and ground state.", "The gap in r²SCAN is typically 20 to 30% too narrow, by our tests."], "values": {"formation_energy_with_its_atom_put_in_its_element_eV": null, "element_as": null, "change_of_net_moment_muB": null}, "structure": {"cell": {"a": 7.292, "c": 11.776}, "sites": [["Ba", "2b", "1/3", "2/3", -0.0003], ["B", "6c", 0.0848, 0.4711, 0.3477], ["B", "6c", 0.1365, 0.7194, 0.4023], ["B", "6c", 0.1797, 0.5448, 0.4887], ["B", "6c", 0.2121, 0.6998, 0.2613], ["H", "6c", 0.0016, 0.7596, 0.9223], ["H", "6c", 0.0739, 0.4586, 0.5706], ["H", "6c", 0.0902, 0.4223, 0.8249], ["H", "6c", 0.1243, 0.7243, 0.1816]], "relaxed_in": "r²SCAN", "starting_structure": "a calculated one from the Materials Project"}, "ground_state": {"method": "r²SCAN", "program": "dft", "energy_above_hull_meV_per_atom": 0, "magnetic_order": "none"}, "notes_on_the_results": {"notes": ["Its energy isn't settled. Of the 98 atoms over 5.0 Å away, it moves 10 by more than the 0.5 Å that is allowed. The largest such move is H's 2.28 Å, so the supercell may be too small for it, or the crystal unstable. With the atom put back, the supercell doesn't return to the crystal's state, but stays 4.34 eV above it. In a supercell of 150 atoms that repeats every 12.6 Å, the calculation gave 8.42 eV for the vacancy, against bcc Ba (space group Im-3m). Relaxed again without the vacancy, the supercell stays 4.34 eV above the undistorted crystal, so the vacancy is set against the undistorted one, with only 0.05 eV taken off for that. A lone vacancy's energy in this crystal may be very different, so nothing here counts as a value. A learned potential (PET-OMat) gave DFT its first guess. Four further starting structures for DFT had a new bond between two of the vacancy's anions. One of those gave the lowest form."]}, "run_times": {"this_property": ["Choice of a supercell: 2 s on 16 vCPUs (AMD EPYC).", "The learned potential PET-OMat, relaxations of a supercell with a vacancy (149 atoms, 1 defect position): 3.0 min on 16 vCPUs (AMD EPYC).", "r²SCAN relaxation in a fixed cell, 7 runs (4 k-points): from 22 s (149 atoms, 8 steps) to 78 s (150 atoms, 25 steps) on 16 vCPUs (AMD EPYC), summing to 6.3 min.", "r²SCAN single point, 16 runs: from 9 s (50 atoms, 48 k-points) to 42 s (150 atoms, 16 k-points) on 16 vCPUs (AMD EPYC), summing to 7.1 min.", "r²SCAN single point (50 atoms, 12 k-points): 12 s on 4 vCPUs (AMD EPYC).", "Together these used 4.4 vCPU-hours.", "Its runs, timed or not, include those on the perfect crystal, but not any shared ones behind its element's energy."]}}